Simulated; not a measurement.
{"material": "amorphous Hf₇₀Sc₁₈Al₁₂ oxynitride with 50% N", "nominal_atomic_percent": {"Al": 4.84, "Hf": 28.23, "N": 29.84, "O": 29.84, "Sc": 7.26}, "how_its_cells_were_made": "The learned potential PET-MAD-S 1.6 cooled 6 melts of about 101 atoms (starting temperature 4400 to 4500 K) at 96 to 290 K/ps, with its pressure corrected to DFT's, to 45% of their starting temperature, and then to 300 K in a few ps. VASP, in r²SCAN+rVV10 without spin, then relaxed each glass's atoms and volume at 0 K. Springs kept the hot anions from pairing. So fast a quench leaves more disorder than a real glass has, and the composition may really crystallise or unmix.", "cell": "Number 2 of 6. One cell's values scatter about the glass's.", "atoms_in_the_cell": {"Al": 5, "Hf": 29, "N": 30, "O": 31, "Sc": 7}, "structure": {"method": "A learned potential's quench, last relaxed in r²SCAN+rVV10 by our DFT code.", "cubic_cell_side_angstrom": 10.867, "positions_angstrom": {"Al": [[6.9, 1.06, 3.81], [0.03, 3.38, 1.07], [3.18, 7.31, 2.54], [9.27, 2.54, 2.85], [6.12, 6.87, 3.52]], "Hf": [[10.02, 8.33, 7.18], [10.53, 3.57, 5.53], [2.65, 2.57, 5.6], [5.13, 5.57, 6.6], [7.61, 2.85, 6.68], [4.91, 8.94, 8.6], [8.79, 9.03, 3.61], [5.81, 4.01, 9.41], [7.99, 5.06, 0.76], [10.52, 2.73, 8.98], [2.72, 4.27, 8.22], [1.39, 0.74, 3.34], [3.18, 4.04, 2.95], [0.61, 10.33, 9.21], [6.7, 9.6, 1.2], [7.12, 9.76, 6.25], [10.45, 6.08, 9.74], [2.74, 1.82, 10.8], [1.83, 5.7, 5.52], [7.46, 7.28, 9.04], [10.48, 8.15, 1.13], [9.98, 0.45, 5.53], [2.65, 9.63, 0.58], [6.02, 1.99, 1.22], [2.23, 5.21, 0.22], [1.08, 8.51, 4.11], [7.78, 0.37, 8.91], [2.14, 7.53, 8.14], [4.83, 6.84, 0.13]], "N": [[1.93, 6.61, 3.73], [4.66, 2.29, 10.35], [0.53, 6.24, 0.77], [6.57, 5.83, 10.27], [4.43, 8.65, 1.35], [8.52, 8.2, 5.69], [7.95, 10.67, 4.59], [10.62, 1.72, 1.9], [4.56, 3.63, 7.62], [5.86, 0.22, 2.42], [0.4, 9.89, 0.31], [2.64, 9.95, 4.12], [3.16, 6.13, 7.07], [9.57, 3.02, 7.25], [9.94, 4.11, 10.37], [8.74, 9.45, 1.51], [1.91, 3.53, 1.26], [2.58, 10.83, 9.71], [6.35, 5.84, 4.99], [3.65, 5.84, 1.54], [5.92, 7.45, 7.67], [0.31, 8.16, 8.96], [10.66, 10.2, 3.96], [7.52, 2.41, 2.62], [0.92, 1.54, 5.26], [10.22, 7.6, 3.1], [5.88, 10.58, 8.04], [9.85, 0.86, 9.52], [1.45, 3.92, 6.68], [1.69, 2.86, 9.39]], "O": [[8.31, 4.17, 5.16], [7.25, 0.43, 0.04], [8.2, 0.7, 6.9], [9.12, 6.52, 8.01], [8.92, 6.94, 10.82], [3.66, 4.5, 4.93], [3.52, 1.19, 6.71], [1.49, 5.74, 9.14], [9.68, 4.23, 2.21], [5.03, 3.36, 2.45], [1.2, 4.1, 4.0], [6.81, 8.42, 3.0], [5.32, 9.83, 5.31], [4.49, 7.51, 3.73], [3.21, 9.07, 7.49], [6.38, 2.26, 5.1], [0.99, 7.74, 6.19], [10.73, 10.22, 7.14], [10.46, 5.62, 5.3], [7.1, 3.42, 0.11], [2.98, 2.11, 3.66], [6.9, 5.67, 2.33], [9.43, 2.13, 4.53], [1.73, 8.44, 1.99], [4.02, 5.16, 9.86], [8.31, 9.21, 8.35], [2.66, 0.48, 1.56], [3.41, 7.85, 9.83], [6.23, 8.53, 10.25], [6.81, 2.24, 8.52], [6.94, 4.76, 7.51]], "Sc": [[6.6, 3.96, 3.82], [9.65, 0.3, 0.73], [0.13, 5.71, 3.04], [8.24, 5.99, 5.99], [4.76, 1.51, 8.29], [3.48, 10.26, 5.95], [4.68, 9.56, 3.36]]}}, "density": {"method": "The volume that VASP's r²SCAN+rVV10 gave after the learned potential's quench.", "known_error": "It was 4% from the measured density (root mean square) in 45 oxide glasses and dense films.", "g_per_cm3": 8.47}, "thermal_conductivity": {"method": "Calculated by the harmonic theory of Allen and Feldman, in r²SCAN+rVV10 without spin, by our plane-wave PAW DFT code. That relaxed the cell's atoms again at its volume, to 0.003 eV/Å, and found its force constants by perturbation theory, at 500 eV and Γ. They were interpolated to 4×4×4 wavevectors, with the long-ranged forces of the Born charges. A mode's diffusivity sums its couplings to the others by the heat flux, and we gave that sum's delta function a Gaussian's standard deviation of 1.2 meV, which is four spacings of the lower half of the modes. The modes have Bose–Einstein statistics, and the structure is frozen at every temperature. Anharmonicity, the long free paths of sound waves, any electrons' heat and a film's interfaces are left out.", "known_error": "It usually reads low, and it failed its check on films. For about 55 bulk oxide glasses at room temperature, it gave a median 0.8 of the measured value, and 0.65 to 1.1 for eight in ten. About a quarter of those were measured as diffusivities, which we multiplied by our own heat capacities. For 19 oxide and nitride films the median was 0.8 too, but that range was 0.5 to 1.6, and it predicted the changes between one laboratory's films no better than assuming none. In–Zn and In–Ga–Zn oxides read 0.45 to 0.75, and no oxide of Hf or Zr could be checked. Other temperatures are nearly unchecked, and the cold values can be much lower still, as Si₃N₄'s was at 100 K.", "at_300_k_w_per_m_k": 0.806, "along_x_y_and_z_at_300_k_w_per_m_k": [0.794, 0.831, 0.791], "by_temperature_w_per_m_k": {"100 K": 0.385, "150 K": 0.537, "200 K": 0.655, "250 K": 0.743, "300 K": 0.806, "400 K": 0.884, "500 K": 0.929, "600 K": 0.955}}, "dielectric_response": {"method": "Perturbation theory in r²SCAN+rVV10 by our DFT code, on a shifted 2×2×2 mesh, with the ions' part from the harmonic modes at Γ. One soft mode can dominate that part in a cell.", "known_error": "These weren't themselves checked against measurements. In 356 oxide cells both constants were a median 2% above those of a method in VASP, whose static constant erred by about 25% against measured oxides. That one was 1.6 to 1.8 times too high for five of nine films with much La or Zr, and only 0.4 to 0.6 of the four highest measured constants, those of Nb₂O₅, SrTa₂O₆, LaLuO₃ and a bismuth borate.", "electronic_dielectric_constant": 5.73, "static_dielectric_constant": 25.3, "mean_born_charges_e": {"Al": 2.88, "Hf": 4.8, "N": -3.26, "O": -2.66, "Sc": 3.8}}, "notes_on_the_results": {"remarks": ["1 of the 6 melts showed Bragg peaks at first, and ended amorphous only when cooled again, faster."]}, "run_times": ["r²SCAN+rVV10 relaxation, perturbation theory with a field and Allen–Feldman sums in our DFT code (102 atoms): 843 s on 16 vCPUs (AMD EPYC)."]}